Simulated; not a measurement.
{"material": "amorphous Ca₀.₅Si₀.₅O₁.₂₉N₀.₁₄ on 4H-SiC", "family": "amorphous insulators on GaN and silicon carbide", "design": {"channel": "4H-SiC", "host": "Si", "guest": "Ca", "share": 0.5, "nitrogen": 0.1}, "what": "one periodic stack of amorphous Ca₀.₅Si₀.₅O₁.₂₉N₀.₁₄ and 4H-SiC(0001), with two interfaces", "formula": "Ca23C120H24N8O69Si143", "method": "Quenched from the melt with the learned potential PET-MAD, and partly relaxed in r²SCAN with the channel's inner planes held. The barriers use this stack's line-up, HSE06 edges for the channel, and dielectric-dependent PBE0 edges for the vibrating glass. The channel is two mirrored halves, whose backs are capped with hydrogen and face each other across a gap.", "check_against_measurements": {"summary": "Barriers for holes were compared with 18 photoemission values from three groups, mostly of simple oxides on GaN. A change of insulator within one group's values was 0.63 eV off, against 1.03 eV for predicting no change, but among the metal oxides alone it was hardly better than predicting no change. Barriers for electrons failed the same check (1.6 eV off, no better than no change), and oxynitrides, the interface's own dipole and the other properties are unchecked.", "properties": {"barrier for holes": {"bar": "missed, with an error in a change of 0.63 eV, where 0.5 was allowed and predicting no change gives 1.03", "least_change_taken_as_resolved": "0.65 eV"}}, "failed": {"barrier for electrons": "an error in a change of 1.63 eV, against a bar of 0.50 and 1.60 for predicting no change"}}, "known_limit": "Against 12 measured cases on GaN and SiC, ten of this method's conduction edges were within about 0.8 eV, as often high as low. MgO's was about 3 eV too low, and that of an oxide of Al and Ti 1.5 eV too high. So a change in the barrier for electrons between insulators was no better than predicting none.", "caveats": ["By our own rule, a cell is partly crystallised if its cations' strongest Bragg peak is over half a perfect crystal's. Glassy ones have 0.15 to 0.4 of it, and some lie between.", "The hybrid's gaps of these glasses can miss those of real films by about 2 eV either way. Silica's is 9.9 eV against a measured 8.9 (Afanas'ev and Stesmans, 2000), and MgO's barriers on GaN are 2.3 eV for holes and 0.1 for electrons, against a measured 1.2 and 2.8 (Supardan and colleagues, 2019)."], "against_photoemission": "This very pair wasn't compared. In the check's SiO₂ on 4H-SiC, the insulator's conduction edge over the channel's valence edge is 0.13 eV above one group's measured value, and the barrier for holes is 0.88 eV above one group's measured value. Nitrogen moves the valence edge, and this design may miss by another amount.", "quench_ps": 13.8, "partly_crystallised": false, "strongest_bragg_peak_of_the_cations": 0.208, "barriers_ev": {"electrons": 1.799, "holes": 1.755}, "r2scan_gap_at_one_k_point_ev": 2.147, "largest_force_left_ev_angstrom": 0.206, "structure_from_learned_potential": {"lattice_angstrom": [[9.228, 5.328, 0.0], [-9.228, 5.328, 0.0], [0.0, 0.0, 48.244]], "sites_fractional": [["Si", 0.0013, 0.503, 0.5723], ["Si", 0.1683, 0.8388, 0.5695], ["Si", 0.9972, 0.0033, 0.5684], ["Si", 0.1657, 0.3354, 0.5606], ["Si", 0.3318, 0.6698, 0.5701], ["Si", 0.3357, 0.164, 0.5673], ["Si", 0.4953, 0.4958, 0.5713], ["Si", 0.6669, 0.8324, 0.5667], ["Si", 0.4943, 0.0029, 0.5677], ["Si", 0.6651, 0.3357, 0.5671], ["Si", 0.834, 0.6707, 0.5679], ["Si", 0.8213, 0.1621, 0.5677], ["C", 0.1642, 0.6678, 0.5567], ["C", 0.3301, 0.9982, 0.5535], ["C", 0.1669, 0.168, 0.5553], ["C", 0.333, 0.5028, 0.5555], ["C", 0.4995, 0.8352, 0.5559], ["C", 0.4984, 0.3346, 0.5551], ["C", 0.6627, 0.6629, 0.5553], ["C", 0.8309, 0.002, 0.5543], ["C", 0.6624, 0.1677, 0.5536], ["C", 0.8357, 0.503, 0.5565], ["C", 0.0009, 0.8372, 0.5552], ["C", 0.9949, 0.3321, 0.5569], ["Si", 0.1658, 0.6672, 0.517], ["Si", 0.3329, 0.9992, 0.5154], ["Si", 0.1667, 0.166, 0.5153], ["Si", 0.3345, 0.5014, 0.5157], ["Si", 0.4997, 0.8339, 0.5163], ["Si", 0.5002, 0.3339, 0.5161], ["Si", 0.6657, 0.6652, 0.5162], ["Si", 0.8324, 0.0, 0.5156], ["Si", 0.6652, 0.1662, 0.5154], ["Si", 0.8345, 0.5013, 0.5166], ["Si", 0.0003, 0.8337, 0.5162], ["Si", 0.9983, 0.3335, 0.5158], ["C", 0.1667, 0.5, 0.5029], ["C", 0.3333, 0.8333, 0.5029], ["C", 0.1667, 1.0, 0.5029], ["C", 0.3333, 0.3333, 0.5029], ["C", 0.5, 0.6667, 0.5029], ["C", 0.5, 0.1667, 0.5029], ["C", 0.6667, 0.5, 0.5029], ["C", 0.8333, 0.8333, 0.5029], ["C", 0.6667, 1.0, 0.5029], ["C", 0.8333, 0.3333, 0.5029], ["C", 0.0, 0.6667, 0.5029], ["C", 0.0, 0.1667, 0.5029], ["Si", 0.1667, 0.5, 0.4637], ["Si", 0.3333, 0.8333, 0.4637], ["Si", 0.1667, 1.0, 0.4637], ["Si", 0.3333, 0.3333, 0.4637], ["Si", 0.5, 0.6667, 0.4637], ["Si", 0.5, 0.1667, 0.4637], ["Si", 0.6667, 0.5, 0.4637], ["Si", 0.8333, 0.8333, 0.4637], ["Si", 0.6667, 1.0, 0.4637], ["Si", 0.8333, 0.3333, 0.4637], ["Si", 0.0, 0.6667, 0.4637], ["Si", 0.0, 0.1667, 0.4637], ["C", 0.1667, 0.6667, 0.4506], ["C", 0.3333, 0.0, 0.4506], ["C", 0.1667, 0.1667, 0.4506], ["C", 0.3333, 0.5, 0.4506], ["C", 0.5, 0.8333, 0.4506], ["C", 0.5, 0.3333, 0.4506], ["C", 0.6667, 0.6667, 0.4506], ["C", 0.8333, 0.0, 0.4506], ["C", 0.6667, 0.1667, 0.4506], ["C", 0.8333, 0.5, 0.4506], ["C", 0.0, 0.8333, 0.4506], ["C", 0.0, 0.3333, 0.4506], ["Si", 0.1667, 0.6667, 0.4115], ["Si", 0.3333, 0.0, 0.4115], ["Si", 0.1667, 0.1667, 0.4115], ["Si", 0.3333, 0.5, 0.4115], ["Si", 0.5, 0.8333, 0.4115], ["Si", 0.5, 0.3333, 0.4115], ["Si", 0.6667, 0.6667, 0.4115], ["Si", 0.8333, 0.0, 0.4115], ["Si", 0.6667, 0.1667, 0.4115], ["Si", 0.8333, 0.5, 0.4115], ["Si", 0.0, 0.8333, 0.4115], ["Si", 0.0, 0.3333, 0.4115], ["C", 1.0, 0.5, 0.3985], ["C", 0.1667, 0.8333, 0.3985], ["C", 0.0, 0.0, 0.3985], ["C", 0.1667, 0.3333, 0.3985], ["C", 0.3333, 0.6667, 0.3985], ["C", 0.3333, 0.1667, 0.3985], ["C", 0.5, 0.5, 0.3985], ["C", 0.6667, 0.8333, 0.3985], ["C", 0.5, 1.0, 0.3985], ["C", 0.6667, 0.3333, 0.3985], ["C", 0.8333, 0.6667, 0.3985], ["C", 0.8333, 0.1667, 0.3985], ["Si", 1.0, 0.5, 0.3593], ["Si", 0.1667, 0.8333, 0.3593], ["Si", 0.0, 0.0, 0.3593], ["Si", 0.1667, 0.3333, 0.3593], ["Si", 0.3333, 0.6667, 0.3593], ["Si", 0.3333, 0.1667, 0.3593], ["Si", 0.5, 0.5, 0.3593], ["Si", 0.6667, 0.8333, 0.3593], ["Si", 0.5, 1.0, 0.3593], ["Si", 0.6667, 0.3333, 0.3593], ["Si", 0.8333, 0.6667, 0.3593], ["Si", 0.8333, 0.1667, 0.3593], ["C", 0.1667, 0.6667, 0.3462], ["C", 0.3333, 0.0, 0.3462], ["C", 0.1667, 0.1667, 0.3462], ["C", 0.3333, 0.5, 0.3462], ["C", 0.5, 0.8333, 0.3462], ["C", 0.5, 0.3333, 0.3462], ["C", 0.6667, 0.6667, 0.3462], ["C", 0.8333, 0.0, 0.3462], ["C", 0.6667, 0.1667, 0.3462], ["C", 0.8333, 0.5, 0.3462], ["C", 0.0, 0.8333, 0.3462], ["C", 0.0, 0.3333, 0.3462], ["H", 0.1667, 0.6667, 0.324], ["H", 0.3333, 0.0, 0.324], ["H", 0.1667, 0.1667, 0.324], ["H", 0.3333, 0.5, 0.324], ["H", 0.5, 0.8333, 0.324], ["H", 0.5, 0.3333, 0.324], ["H", 0.6667, 0.6667, 0.324], ["H", 0.8333, 0.0, 0.324], ["H", 0.6667, 0.1667, 0.324], ["H", 0.8333, 0.5, 0.324], ["H", 0.0, 0.8333, 0.324], ["H", 0.0, 0.3333, 0.324], ["Si", 0.0003, 0.5026, 0.0014], ["Si", 0.168, 0.8379, 0.0006], ["Si", 0.0032, 0.0026, 0.9994], ["Si", 0.1689, 0.3376, 0.0017], ["Si", 0.3329, 0.6692, 0.9982], ["Si", 0.3354, 0.1712, 0.0023], ["Si", 0.5047, 0.5066, 0.9971], ["Si", 0.6701, 0.8403, 0.9981], ["Si", 0.4968, 0.0012, 0.9993], ["Si", 0.668, 0.3394, 0.9996], ["Si", 0.8347, 0.6707, 0.0015], ["Si", 0.8365, 0.1687, 0.0006], ["C", 0.1666, 0.6697, 0.0125], ["C", 0.3339, 0.0025, 0.014], ["C", 0.1683, 0.1707, 0.0134], ["C", 0.337, 0.5039, 0.012], ["C", 0.5006, 0.8368, 0.0118], ["C", 0.5023, 0.3388, 0.0129], ["C", 0.6676, 0.6719, 0.0125], ["C", 0.8359, 0.0035, 0.0128], ["C", 0.6671, 0.169, 0.011], ["C", 0.8345, 0.5022, 0.0137], ["C", 0.002, 0.8358, 0.0132], ["C", 0.0008, 0.3362, 0.014], ["Si", 0.1668, 0.6674, 0.0521], ["Si", 0.3335, 1.0, 0.0527], ["Si", 0.1668, 0.1674, 0.0525], ["Si", 0.335, 0.5011, 0.0517], ["Si", 0.5002, 0.8338, 0.0515], ["Si", 0.5007, 0.335, 0.0521], ["Si", 0.6661, 0.6676, 0.0517], ["Si", 0.8335, 0.0002, 0.052], ["Si", 0.6664, 0.1667, 0.0517], ["Si", 0.8334, 0.5002, 0.0526], ["Si", 0.0002, 0.8337, 0.0524], ["Si", 0.0, 0.3336, 0.0528], ["C", 0.1667, 0.5, 0.0651], ["C", 0.3333, 0.8333, 0.0651], ["C", 0.1667, 1.0, 0.0651], ["C", 0.3333, 0.3333, 0.0651], ["C", 0.5, 0.6667, 0.0651], ["C", 0.5, 0.1667, 0.0651], ["C", 0.6667, 0.5, 0.0651], ["C", 0.8333, 0.8333, 0.0651], ["C", 0.6667, 1.0, 0.0651], ["C", 0.8333, 0.3333, 0.0651], ["C", 0.0, 0.6667, 0.0651], ["C", 0.0, 0.1667, 0.0651], ["Si", 0.1667, 0.5, 0.1044], ["Si", 0.3333, 0.8333, 0.1044], ["Si", 0.1667, 1.0, 0.1044], ["Si", 0.3333, 0.3333, 0.1044], ["Si", 0.5, 0.6667, 0.1044], ["Si", 0.5, 0.1667, 0.1044], ["Si", 0.6667, 0.5, 0.1044], ["Si", 0.8333, 0.8333, 0.1044], ["Si", 0.6667, 1.0, 0.1044], ["Si", 0.8333, 0.3333, 0.1044], ["Si", 0.0, 0.6667, 0.1044], ["Si", 0.0, 0.1667, 0.1044], ["C", 0.1667, 0.6667, 0.1175], ["C", 0.3333, 0.0, 0.1175], ["C", 0.1667, 0.1667, 0.1175], ["C", 0.3333, 0.5, 0.1175], ["C", 0.5, 0.8333, 0.1175], ["C", 0.5, 0.3333, 0.1175], ["C", 0.6667, 0.6667, 0.1175], ["C", 0.8333, 0.0, 0.1175], ["C", 0.6667, 0.1667, 0.1175], ["C", 0.8333, 0.5, 0.1175], ["C", 0.0, 0.8333, 0.1175], ["C", 0.0, 0.3333, 0.1175], ["Si", 0.1667, 0.6667, 0.1566], ["Si", 0.3333, 0.0, 0.1566], ["Si", 0.1667, 0.1667, 0.1566], ["Si", 0.3333, 0.5, 0.1566], ["Si", 0.5, 0.8333, 0.1566], ["Si", 0.5, 0.3333, 0.1566], ["Si", 0.6667, 0.6667, 0.1566], ["Si", 0.8333, 0.0, 0.1566], ["Si", 0.6667, 0.1667, 0.1566], ["Si", 0.8333, 0.5, 0.1566], ["Si", 0.0, 0.8333, 0.1566], ["Si", 0.0, 0.3333, 0.1566], ["C", 1.0, 0.5, 0.1695], ["C", 0.1667, 0.8333, 0.1695], ["C", 0.0, 0.0, 0.1695], ["C", 0.1667, 0.3333, 0.1695], ["C", 0.3333, 0.6667, 0.1695], ["C", 0.3333, 0.1667, 0.1695], ["C", 0.5, 0.5, 0.1695], ["C", 0.6667, 0.8333, 0.1695], ["C", 0.5, 1.0, 0.1695], ["C", 0.6667, 0.3333, 0.1695], ["C", 0.8333, 0.6667, 0.1695], ["C", 0.8333, 0.1667, 0.1695], ["Si", 1.0, 0.5, 0.2088], ["Si", 0.1667, 0.8333, 0.2088], ["Si", 0.0, 0.0, 0.2088], ["Si", 0.1667, 0.3333, 0.2088], ["Si", 0.3333, 0.6667, 0.2088], ["Si", 0.3333, 0.1667, 0.2088], ["Si", 0.5, 0.5, 0.2088], ["Si", 0.6667, 0.8333, 0.2088], ["Si", 0.5, 1.0, 0.2088], ["Si", 0.6667, 0.3333, 0.2088], ["Si", 0.8333, 0.6667, 0.2088], ["Si", 0.8333, 0.1667, 0.2088], ["C", 0.1667, 0.6667, 0.2218], ["C", 0.3333, 0.0, 0.2218], ["C", 0.1667, 0.1667, 0.2218], ["C", 0.3333, 0.5, 0.2218], ["C", 0.5, 0.8333, 0.2218], ["C", 0.5, 0.3333, 0.2218], ["C", 0.6667, 0.6667, 0.2218], ["C", 0.8333, 0.0, 0.2218], ["C", 0.6667, 0.1667, 0.2218], ["C", 0.8333, 0.5, 0.2218], ["C", 0.0, 0.8333, 0.2218], ["C", 0.0, 0.3333, 0.2218], ["H", 0.1667, 0.6667, 0.244], ["H", 0.3333, 0.0, 0.244], ["H", 0.1667, 0.1667, 0.244], ["H", 0.3333, 0.5, 0.244], ["H", 0.5, 0.8333, 0.244], ["H", 0.5, 0.3333, 0.244], ["H", 0.6667, 0.6667, 0.244], ["H", 0.8333, 0.0, 0.244], ["H", 0.6667, 0.1667, 0.244], ["H", 0.8333, 0.5, 0.244], ["H", 0.0, 0.8333, 0.244], ["H", 0.0, 0.3333, 0.244], ["O", 0.7897, 0.4317, 0.8014], ["O", 0.0047, 0.4938, 0.6058], ["Si", 0.0631, 0.8051, 0.7642], ["O", 0.9266, 0.4526, 0.7538], ["N", 0.294, 0.0781, 0.6502], ["Si", 0.7591, 0.0638, 0.7695], ["Ca", 0.9402, 0.3481, 0.7964], ["O", 0.0778, 0.8508, 0.8972], ["O", 0.4003, 0.6437, 0.6591], ["O", 0.5426, 0.6194, 0.6993], ["Si", 0.1828, 0.0229, 0.8999], ["N", 0.6591, 0.1808, 0.6492], ["O", 0.9585, 0.1702, 0.6816], ["O", 0.8967, 0.6713, 0.7722], ["Si", 0.6412, 0.174, 0.6152], ["Si", 0.3949, 0.2824, 0.8679], ["Ca", 0.8351, 0.9199, 0.6861], ["Ca", 0.6607, 0.5141, 0.7118], ["O", 0.864, 0.1908, 0.9657], ["O", 0.3266, 0.1432, 0.6002], ["O", 0.0882, 0.7901, 0.7312], ["O", 0.0109, 0.3307, 0.9219], ["O", 0.0596, 0.5697, 0.8951], ["O", 0.7479, 0.5422, 0.9216], ["O", 0.7022, 0.8998, 0.7831], ["O", 0.9323, 0.1692, 0.7685], ["Ca", 0.8736, 0.9972, 0.9351], ["O", 0.676, 0.2758, 0.7025], ["Si", 0.382, 0.6474, 0.8807], ["O", 0.8588, 0.719, 0.6992], ["Si", 0.2068, 0.4189, 0.8446], ["O", 0.0696, 0.3474, 0.8685], ["Si", 0.8437, 0.8473, 0.6142], ["O", 0.3481, 0.8716, 0.6446], ["Ca", 0.4584, 0.4722, 0.6513], ["N", 0.983, 0.0042, 0.6032], ["Si", 0.4853, 0.7238, 0.6879], ["O", 0.6756, 0.3659, 0.9659], ["O", 0.1609, 0.3675, 0.6504], ["Si", 0.0324, 0.7968, 0.6997], ["O", 0.0452, 0.0223, 0.8296], ["Ca", 0.6733, 0.519, 0.8786], ["O", 0.8292, 0.6538, 0.9675], ["Si", 0.2126, 0.0479, 0.8331], ["Ca", 0.3133, 0.3183, 0.9347], ["Ca", 0.8574, 0.8254, 0.8093], ["O", 0.6896, 0.0809, 0.7417], ["O", 0.3903, 0.7675, 0.7076], ["O", 0.7, 0.1102, 0.7991], ["O", 0.4794, 0.4826, 0.6042], ["Si", 0.6807, 0.5129, 0.9521], ["O", 0.3097, 0.1893, 0.8141], ["O", 0.1342, 0.4089, 0.7071], ["Si", 0.8126, 0.4905, 0.7698], ["Si", 0.1274, 0.3036, 0.6825], ["O", 0.447, 0.8563, 0.8061], ["O", 0.6538, 0.4158, 0.7552], ["O", 0.3239, 0.6667, 0.9654], ["O", 0.2478, 0.2481, 0.6849], ["Ca", 0.8831, 0.2781, 0.7188], ["O", 0.4447, 0.3495, 0.8984], ["N", 0.4903, 0.0248, 0.6033], ["O", 0.0867, 0.9672, 0.692], ["O", 0.825, 0.8153, 0.6464], ["Ca", 0.873, 0.6239, 0.6497], ["Si", 0.3255, 0.9068, 0.7974], ["Ca", 0.5273, 0.8363, 0.6302], ["Si", 0.6988, 0.8116, 0.8652], ["O", 0.6914, 0.8333, 0.6007], ["O", 0.3913, 0.7882, 0.8933], ["N", 0.5239, 0.5098, 0.9613], ["O", 0.417, 0.055, 0.78], ["O", 0.7795, 0.727, 0.8534], ["O", 0.1845, 0.8594, 0.9657], ["Si", 0.3237, 0.9835, 0.6243], ["Ca", 0.1719, 0.6268, 0.721], ["O", 0.667, 0.3253, 0.601], ["O", 0.1949, 0.7817, 0.7766], ["O", 0.2783, 0.5121, 0.9033], ["O", 0.1048, 0.1116, 0.9108], ["O", 0.5431, 0.6671, 0.8785], ["Si", 0.326, 0.0115, 0.9539], ["Ca", 0.1962, 0.6292, 0.6412], ["O", 0.0127, 0.0011, 0.9668], ["N", 0.2376, 0.9072, 0.8266], ["O", 0.7851, 0.1585, 0.6015], ["O", 0.3328, 0.1564, 0.9679], ["Ca", 0.4792, 0.9974, 0.6822], ["O", 0.1498, 0.3393, 0.9669], ["Si", 0.0058, 0.3412, 0.9552], ["O", 0.3637, 0.0956, 0.7064], ["Ca", 0.2061, 0.7848, 0.8681], ["O", 0.1385, 0.3691, 0.8149], ["O", 0.3397, 0.6719, 0.6028], ["O", 0.9992, 0.4833, 0.9662], ["Ca", 0.5491, 0.2572, 0.8081], ["O", 0.8419, 0.697, 0.602], ["O", 0.4689, 0.005, 0.9648], ["Ca", 0.9258, 0.2857, 0.6389], ["Si", 0.2559, 0.0951, 0.6831], ["Si", 0.6212, 0.9341, 0.8109], ["O", 0.6157, 0.8836, 0.6767], ["O", 0.6479, 0.4394, 0.6648], ["Ca", 0.5254, 0.1639, 0.7404], ["O", 0.322, 0.3751, 0.8542], ["O", 0.187, 0.8587, 0.6035], ["O", 0.2834, 0.5948, 0.852], ["O", 0.678, 0.8575, 0.9646], ["Ca", 0.9763, 0.0888, 0.868], ["Ca", 0.182, 0.1794, 0.6264], ["Ca", 0.9972, 0.6764, 0.9306], ["O", 0.0548, 0.9428, 0.7737], ["Ca", 0.1332, 0.1706, 0.7869], ["O", 0.3129, 0.0381, 0.9216], ["Ca", 0.493, 0.7338, 0.9362], ["Si", 0.1011, 0.4472, 0.8972], ["N", 0.6909, 0.9125, 0.8395], ["Si", 0.7097, 0.3269, 0.6701], ["O", 0.7802, 0.9147, 0.8921], ["O", 0.8867, 0.428, 0.6667], ["O", 0.5425, 0.3229, 0.8515], ["O", 0.0894, 0.7154, 0.6799], ["N", 0.259, 0.101, 0.8683]]}, "structure_after_r2scan": {"lattice_angstrom": [[9.228, 5.328, 0.0], [-9.228, 5.328, 0.0], [0.0, 0.0, 48.244]], "sites_fractional": [["Si", 1.0, 0.5076, 0.5724], ["Si", 0.1702, 0.8393, 0.5695], ["Si", 0.9967, 0.0033, 0.5673], ["Si", 0.166, 0.3346, 0.5614], ["Si", 0.3246, 0.6587, 0.5695], ["Si", 0.3337, 0.1756, 0.5697], ["Si", 0.5032, 0.5039, 0.5699], ["Si", 0.6692, 0.8345, 0.5669], ["Si", 0.4921, 0.9993, 0.5681], ["Si", 0.6633, 0.3319, 0.5684], ["Si", 0.8336, 0.6694, 0.5666], ["Si", 0.8234, 0.1633, 0.5675], ["C", 0.1645, 0.6691, 0.5562], ["C", 0.3305, 0.005, 0.5552], ["C", 0.1649, 0.1675, 0.5544], ["C", 0.3342, 0.4996, 0.5546], ["C", 0.4967, 0.8308, 0.5568], ["C", 0.5008, 0.337, 0.5557], ["C", 0.6666, 0.6682, 0.5542], ["C", 0.8306, 0.0029, 0.5539], ["C", 0.6613, 0.1658, 0.5542], ["C", 0.832, 0.4999, 0.5565], ["C", 0.0023, 0.8364, 0.5551], ["C", 0.9965, 0.3352, 0.5575], ["Si", 0.1658, 0.6675, 0.5169], ["Si", 0.3329, 0.0011, 0.5163], ["Si", 0.1667, 0.1662, 0.5152], ["Si", 0.3343, 0.5001, 0.5154], ["Si", 0.4992, 0.8328, 0.5167], ["Si", 0.5005, 0.334, 0.5165], ["Si", 0.6664, 0.6663, 0.5157], ["Si", 0.8322, 0.0001, 0.5155], ["Si", 0.6648, 0.1658, 0.5157], ["Si", 0.8334, 0.5003, 0.5166], ["Si", 0.001, 0.8337, 0.5161], ["Si", 0.9991, 0.334, 0.516], ["C", 0.1667, 0.5, 0.5029], ["C", 0.3333, 0.8333, 0.5029], ["C", 0.1667, 1.0, 0.5029], ["C", 0.3333, 0.3333, 0.5029], ["C", 0.5, 0.6667, 0.5029], ["C", 0.5, 0.1667, 0.5029], ["C", 0.6667, 0.5, 0.5029], ["C", 0.8333, 0.8333, 0.5029], ["C", 0.6667, 1.0, 0.5029], ["C", 0.8333, 0.3333, 0.5029], ["C", 0.0, 0.6667, 0.5029], ["C", 0.0, 0.1667, 0.5029], ["Si", 0.1667, 0.5, 0.4637], ["Si", 0.3333, 0.8333, 0.4637], ["Si", 0.1667, 1.0, 0.4637], ["Si", 0.3333, 0.3333, 0.4637], ["Si", 0.5, 0.6667, 0.4637], ["Si", 0.5, 0.1667, 0.4637], ["Si", 0.6667, 0.5, 0.4637], ["Si", 0.8333, 0.8333, 0.4637], ["Si", 0.6667, 1.0, 0.4637], ["Si", 0.8333, 0.3333, 0.4637], ["Si", 0.0, 0.6667, 0.4637], ["Si", 0.0, 0.1667, 0.4637], ["C", 0.1667, 0.6667, 0.4506], ["C", 0.3333, 0.0, 0.4506], ["C", 0.1667, 0.1667, 0.4506], ["C", 0.3333, 0.5, 0.4506], ["C", 0.5, 0.8333, 0.4506], ["C", 0.5, 0.3333, 0.4506], ["C", 0.6667, 0.6667, 0.4506], ["C", 0.8333, 0.0, 0.4506], ["C", 0.6667, 0.1667, 0.4506], ["C", 0.8333, 0.5, 0.4506], ["C", 0.0, 0.8333, 0.4506], ["C", 0.0, 0.3333, 0.4506], ["Si", 0.1667, 0.6667, 0.4115], ["Si", 0.3333, 0.0, 0.4115], ["Si", 0.1667, 0.1667, 0.4115], ["Si", 0.3333, 0.5, 0.4115], ["Si", 0.5, 0.8333, 0.4115], ["Si", 0.5, 0.3333, 0.4115], ["Si", 0.6667, 0.6667, 0.4115], ["Si", 0.8333, 0.0, 0.4115], ["Si", 0.6667, 0.1667, 0.4115], ["Si", 0.8333, 0.5, 0.4115], ["Si", 0.0, 0.8333, 0.4115], ["Si", 0.0, 0.3333, 0.4115], ["C", 1.0, 0.5, 0.3985], ["C", 0.1667, 0.8333, 0.3985], ["C", 0.0, 0.0, 0.3985], ["C", 0.1667, 0.3333, 0.3985], ["C", 0.3333, 0.6667, 0.3985], ["C", 0.3333, 0.1667, 0.3985], ["C", 0.5, 0.5, 0.3985], ["C", 0.6667, 0.8333, 0.3985], ["C", 0.5, 1.0, 0.3985], ["C", 0.6667, 0.3333, 0.3985], ["C", 0.8333, 0.6667, 0.3985], ["C", 0.8333, 0.1667, 0.3985], ["Si", 1.0, 0.5, 0.3593], ["Si", 0.1667, 0.8333, 0.3593], ["Si", 0.0, 0.0, 0.3593], ["Si", 0.1667, 0.3333, 0.3593], ["Si", 0.3333, 0.6667, 0.3593], ["Si", 0.3333, 0.1667, 0.3593], ["Si", 0.5, 0.5, 0.3593], ["Si", 0.6667, 0.8333, 0.3593], ["Si", 0.5, 1.0, 0.3593], ["Si", 0.6667, 0.3333, 0.3593], ["Si", 0.8333, 0.6667, 0.3593], ["Si", 0.8333, 0.1667, 0.3593], ["C", 0.1667, 0.6667, 0.3462], ["C", 0.3333, 0.0, 0.3462], ["C", 0.1667, 0.1667, 0.3462], ["C", 0.3333, 0.5, 0.3462], ["C", 0.5, 0.8333, 0.3462], ["C", 0.5, 0.3333, 0.3462], ["C", 0.6667, 0.6667, 0.3462], ["C", 0.8333, 0.0, 0.3462], ["C", 0.6667, 0.1667, 0.3462], ["C", 0.8333, 0.5, 0.3462], ["C", 0.0, 0.8333, 0.3462], ["C", 0.0, 0.3333, 0.3462], ["H", 0.1667, 0.6667, 0.324], ["H", 0.3333, 0.0, 0.324], ["H", 0.1667, 0.1667, 0.324], ["H", 0.3333, 0.5, 0.324], ["H", 0.5, 0.8333, 0.324], ["H", 0.5, 0.3333, 0.324], ["H", 0.6667, 0.6667, 0.324], ["H", 0.8333, 0.0, 0.324], ["H", 0.6667, 0.1667, 0.324], ["H", 0.8333, 0.5, 0.324], ["H", 0.0, 0.8333, 0.324], ["H", 0.0, 0.3333, 0.324], ["Si", 0.0002, 0.4982, 0.0011], ["Si", 0.1672, 0.8339, 0.0009], ["Si", 0.0029, 0.0001, 0.9993], ["Si", 0.1696, 0.3344, 0.0018], ["Si", 0.3332, 0.6663, 0.9981], ["Si", 0.3349, 0.1667, 0.0021], ["Si", 0.5043, 0.5019, 0.997], ["Si", 0.6701, 0.8366, 0.998], ["Si", 0.4975, 0.998, 0.9997], ["Si", 0.6677, 0.3353, 0.0], ["Si", 0.8345, 0.6671, 0.0012], ["Si", 0.8357, 0.1648, 0.0008], ["C", 0.1663, 0.6661, 0.0123], ["C", 0.3336, 0.9992, 0.0142], ["C", 0.1687, 0.1679, 0.0134], ["C", 0.3371, 0.5012, 0.0119], ["C", 0.501, 0.8337, 0.0119], ["C", 0.5014, 0.3345, 0.0129], ["C", 0.6677, 0.6684, 0.0124], ["C", 0.8353, 0.0003, 0.0129], ["C", 0.6673, 0.1662, 0.0114], ["C", 0.8352, 0.4994, 0.0135], ["C", 0.0012, 0.8329, 0.0131], ["C", 0.0011, 0.333, 0.0139], ["Si", 0.1665, 0.6666, 0.052], ["Si", 0.3333, 0.9995, 0.0527], ["Si", 0.1669, 0.1669, 0.0524], ["Si", 0.3351, 0.5005, 0.0516], ["Si", 0.5003, 0.8332, 0.0514], ["Si", 0.5002, 0.3343, 0.052], ["Si", 0.6661, 0.667, 0.0516], ["Si", 0.8333, 0.9995, 0.0519], ["Si", 0.6664, 0.1662, 0.0518], ["Si", 0.8337, 0.4999, 0.0524], ["Si", 0.9999, 0.8331, 0.0522], ["Si", 0.0001, 0.3332, 0.0527], ["C", 0.1667, 0.5, 0.0651], ["C", 0.3333, 0.8333, 0.0651], ["C", 0.1667, 1.0, 0.0651], ["C", 0.3333, 0.3333, 0.0651], ["C", 0.5, 0.6667, 0.0651], ["C", 0.5, 0.1667, 0.0651], ["C", 0.6667, 0.5, 0.0651], ["C", 0.8333, 0.8333, 0.0651], ["C", 0.6667, 1.0, 0.0651], ["C", 0.8333, 0.3333, 0.0651], ["C", 0.0, 0.6667, 0.0651], ["C", 0.0, 0.1667, 0.0651], ["Si", 0.1667, 0.5, 0.1044], ["Si", 0.3333, 0.8333, 0.1044], ["Si", 0.1667, 1.0, 0.1044], ["Si", 0.3333, 0.3333, 0.1044], ["Si", 0.5, 0.6667, 0.1044], ["Si", 0.5, 0.1667, 0.1044], ["Si", 0.6667, 0.5, 0.1044], ["Si", 0.8333, 0.8333, 0.1044], ["Si", 0.6667, 1.0, 0.1044], ["Si", 0.8333, 0.3333, 0.1044], ["Si", 0.0, 0.6667, 0.1044], ["Si", 0.0, 0.1667, 0.1044], ["C", 0.1667, 0.6667, 0.1175], ["C", 0.3333, 0.0, 0.1175], ["C", 0.1667, 0.1667, 0.1175], ["C", 0.3333, 0.5, 0.1175], ["C", 0.5, 0.8333, 0.1175], ["C", 0.5, 0.3333, 0.1175], ["C", 0.6667, 0.6667, 0.1175], ["C", 0.8333, 0.0, 0.1175], ["C", 0.6667, 0.1667, 0.1175], ["C", 0.8333, 0.5, 0.1175], ["C", 0.0, 0.8333, 0.1175], ["C", 0.0, 0.3333, 0.1175], ["Si", 0.1667, 0.6667, 0.1566], ["Si", 0.3333, 0.0, 0.1566], ["Si", 0.1667, 0.1667, 0.1566], ["Si", 0.3333, 0.5, 0.1566], ["Si", 0.5, 0.8333, 0.1566], ["Si", 0.5, 0.3333, 0.1566], ["Si", 0.6667, 0.6667, 0.1566], ["Si", 0.8333, 0.0, 0.1566], ["Si", 0.6667, 0.1667, 0.1566], ["Si", 0.8333, 0.5, 0.1566], ["Si", 0.0, 0.8333, 0.1566], ["Si", 0.0, 0.3333, 0.1566], ["C", 1.0, 0.5, 0.1695], ["C", 0.1667, 0.8333, 0.1695], ["C", 0.0, 0.0, 0.1695], ["C", 0.1667, 0.3333, 0.1695], ["C", 0.3333, 0.6667, 0.1695], ["C", 0.3333, 0.1667, 0.1695], ["C", 0.5, 0.5, 0.1695], ["C", 0.6667, 0.8333, 0.1695], ["C", 0.5, 1.0, 0.1695], ["C", 0.6667, 0.3333, 0.1695], ["C", 0.8333, 0.6667, 0.1695], ["C", 0.8333, 0.1667, 0.1695], ["Si", 1.0, 0.5, 0.2088], ["Si", 0.1667, 0.8333, 0.2088], ["Si", 0.0, 0.0, 0.2088], ["Si", 0.1667, 0.3333, 0.2088], ["Si", 0.3333, 0.6667, 0.2088], ["Si", 0.3333, 0.1667, 0.2088], ["Si", 0.5, 0.5, 0.2088], ["Si", 0.6667, 0.8333, 0.2088], ["Si", 0.5, 1.0, 0.2088], ["Si", 0.6667, 0.3333, 0.2088], ["Si", 0.8333, 0.6667, 0.2088], ["Si", 0.8333, 0.1667, 0.2088], ["C", 0.1667, 0.6667, 0.2218], ["C", 0.3333, 0.0, 0.2218], ["C", 0.1667, 0.1667, 0.2218], ["C", 0.3333, 0.5, 0.2218], ["C", 0.5, 0.8333, 0.2218], ["C", 0.5, 0.3333, 0.2218], ["C", 0.6667, 0.6667, 0.2218], ["C", 0.8333, 0.0, 0.2218], ["C", 0.6667, 0.1667, 0.2218], ["C", 0.8333, 0.5, 0.2218], ["C", 0.0, 0.8333, 0.2218], ["C", 0.0, 0.3333, 0.2218], ["H", 0.1667, 0.6667, 0.244], ["H", 0.3333, 0.0, 0.244], ["H", 0.1667, 0.1667, 0.244], ["H", 0.3333, 0.5, 0.244], ["H", 0.5, 0.8333, 0.244], ["H", 0.5, 0.3333, 0.244], ["H", 0.6667, 0.6667, 0.244], ["H", 0.8333, 0.0, 0.244], ["H", 0.6667, 0.1667, 0.244], ["H", 0.8333, 0.5, 0.244], ["H", 0.0, 0.8333, 0.244], ["H", 0.0, 0.3333, 0.244], ["O", 0.789, 0.3812, 0.802], ["O", 0.9967, 0.5136, 0.6057], ["Si", 0.0677, 0.7558, 0.7635], ["O", 0.9303, 0.4001, 0.7558], ["N", 0.3196, 0.0284, 0.6512], ["Si", 0.7636, 0.0114, 0.7685], ["Ca", 0.9351, 0.2918, 0.7973], ["O", 0.0839, 0.8232, 0.8978], ["O", 0.4225, 0.5547, 0.6636], ["O", 0.6129, 0.6392, 0.7068], ["Si", 0.1852, 0.9957, 0.8997], ["N", 0.6589, 0.1428, 0.6499], ["O", 0.9629, 0.1096, 0.6859], ["O", 0.9049, 0.6235, 0.7736], ["Si", 0.6421, 0.1565, 0.6162], ["Si", 0.3963, 0.245, 0.8679], ["Ca", 0.8284, 0.8502, 0.6896], ["Ca", 0.6763, 0.4748, 0.7101], ["O", 0.8617, 0.1833, 0.966], ["O", 0.3244, 0.1986, 0.6024], ["O", 0.083, 0.727, 0.7307], ["O", 0.0099, 0.3095, 0.9221], ["O", 0.0653, 0.5451, 0.8945], ["O", 0.7474, 0.5277, 0.9218], ["O", 0.7049, 0.848, 0.7823], ["O", 0.9366, 0.1191, 0.7679], ["Ca", 0.8717, 0.9815, 0.9343], ["O", 0.7125, 0.2601, 0.7025], ["Si", 0.3889, 0.613, 0.8802], ["O", 0.878, 0.6588, 0.6923], ["Si", 0.2089, 0.3823, 0.8447], ["O", 0.0714, 0.3172, 0.8686], ["Si", 0.8491, 0.8414, 0.6136], ["O", 0.3527, 0.8017, 0.6425], ["Ca", 0.4542, 0.3771, 0.6398], ["N", 0.9801, 0.0001, 0.6018], ["Si", 0.5095, 0.675, 0.6882], ["O", 0.6748, 0.3587, 0.9663], ["O", 0.1437, 0.2949, 0.6503], ["Si", 0.0483, 0.7376, 0.6977], ["O", 0.0498, 0.9782, 0.8286], ["Ca", 0.6757, 0.4785, 0.8788], ["O", 0.8281, 0.6473, 0.9672], ["Si", 0.2185, 0.0082, 0.8326], ["Ca", 0.3089, 0.2974, 0.9336], ["Ca", 0.8619, 0.7773, 0.8093], ["O", 0.6962, 0.0305, 0.7406], ["O", 0.4068, 0.7187, 0.7056], ["O", 0.7058, 0.0602, 0.7979], ["O", 0.5111, 0.52, 0.6029], ["Si", 0.68, 0.5041, 0.9522], ["O", 0.3139, 0.1495, 0.8135], ["O", 0.1456, 0.3607, 0.7066], ["Si", 0.8175, 0.443, 0.7705], ["Si", 0.131, 0.2465, 0.6832], ["O", 0.4512, 0.8102, 0.8052], ["O", 0.6628, 0.3755, 0.7548], ["O", 0.3256, 0.6627, 0.9652], ["O", 0.2508, 0.1884, 0.6844], ["Ca", 0.8981, 0.2317, 0.7211], ["O", 0.4444, 0.3129, 0.8985], ["N", 0.4874, 0.0127, 0.6037], ["O", 0.1062, 0.9103, 0.6914], ["O", 0.8672, 0.822, 0.6455], ["Ca", 0.8757, 0.5798, 0.6415], ["Si", 0.333, 0.8656, 0.7969], ["Ca", 0.5043, 0.7216, 0.6288], ["Si", 0.7051, 0.7711, 0.8652], ["O", 0.6974, 0.8345, 0.6013], ["O", 0.4015, 0.7557, 0.8927], ["N", 0.5229, 0.5022, 0.961], ["O", 0.4269, 0.0142, 0.7796], ["O", 0.785, 0.685, 0.8537], ["O", 0.184, 0.8526, 0.966], ["Si", 0.3353, 0.9248, 0.6264], ["Ca", 0.1958, 0.5841, 0.7217], ["O", 0.6588, 0.3095, 0.6028], ["O", 0.2038, 0.7406, 0.7761], ["O", 0.2797, 0.4799, 0.903], ["O", 0.1051, 0.0848, 0.9091], ["O", 0.5482, 0.6286, 0.8784], ["Si", 0.3273, 0.0021, 0.9544], ["Ca", 0.1691, 0.548, 0.6435], ["O", 0.0133, 0.0015, 0.9666], ["N", 0.2489, 0.871, 0.8262], ["O", 0.7881, 0.1548, 0.6013], ["O", 0.3321, 0.1478, 0.9676], ["Ca", 0.4866, 0.9378, 0.6798], ["O", 0.1512, 0.3332, 0.9669], ["Si", 0.005, 0.3301, 0.9553], ["O", 0.3847, 0.0504, 0.7069], ["Ca", 0.2177, 0.761, 0.8691], ["O", 0.138, 0.3242, 0.8153], ["O", 0.3071, 0.6237, 0.6017], ["O", 0.9989, 0.4741, 0.9656], ["Ca", 0.5492, 0.2135, 0.8086], ["O", 0.8394, 0.6904, 0.6008], ["O", 0.4713, 0.0007, 0.9655], ["Ca", 0.8974, 0.1744, 0.6432], ["Si", 0.2736, 0.0434, 0.6839], ["Si", 0.6247, 0.8852, 0.81], ["O", 0.6198, 0.8274, 0.6711], ["O", 0.6614, 0.4017, 0.6628], ["Ca", 0.5457, 0.1271, 0.7401], ["O", 0.3205, 0.334, 0.8542], ["O", 0.1931, 0.8578, 0.604], ["O", 0.2914, 0.5592, 0.8514], ["O", 0.6774, 0.8495, 0.9645], ["Ca", 0.9792, 0.0519, 0.8661], ["Ca", 0.1517, 0.0801, 0.6331], ["Ca", 0.9964, 0.6536, 0.9307], ["O", 0.0599, 0.8953, 0.7722], ["Ca", 0.137, 0.1221, 0.7861], ["O", 0.3164, 0.0202, 0.9218], ["Ca", 0.4936, 0.7064, 0.937], ["Si", 0.1031, 0.4199, 0.8967], ["N", 0.6958, 0.8674, 0.8387], ["Si", 0.7311, 0.2962, 0.6693], ["O", 0.7875, 0.8795, 0.8913], ["O", 0.904, 0.3841, 0.6606], ["O", 0.5438, 0.2848, 0.8517], ["O", 0.1232, 0.6627, 0.6813], ["N", 0.2634, 0.063, 0.8678]]}, "definitions": "The barrier for holes is the channel's valence edge less the insulator's, and that for electrons is the insulator's conduction edge less the channel's. By our own rule, the glass's valence edge passes over one filled level for every 20 anions, which in oxides usually puts it 0.2 to 0.7 eV under the highest, and with nitrogen can put it further. Its conduction edge passes over up to as many empty levels that are spread over fewer than ten atoms.", "run_times": ["r²SCAN and HSE06 on the channel's crystal (8 atoms): 8 s on 16 vCPUs (Intel Xeon).", "melt, quench and vibrations of the glass with PET-MAD, 6 runs (117 atoms): 1,883 to 2,246 s each on 4 vCPUs (AMD EPYC).", "r²SCAN relaxation of the glass in the DFT code, 6 runs (117 atoms): 267 to 986 s each on 16 vCPUs (Intel Xeon).", "levels of the glass in the DFT code, once with HSE06 and twice with dielectric-dependent PBE0, 6 runs (117 atoms): 389 to 621 s each on 16 vCPUs (Intel Xeon).", "melt and quench of the insulator on the channel with PET-MAD, 10 runs (291 atoms): 505 to 1,709 s each on 16 vCPUs (AMD EPYC, Intel Xeon).", "r²SCAN relaxation of the stack in the DFT code, 10 runs (387 atoms): 194 to 575 s each on 16 vCPUs (Intel Xeon)."]}